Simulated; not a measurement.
{"formula": "BaCoGe", "space_group": "Cmme", "property": "one free layer's structure and bands, and the energy to peel it off the crystal", "method": {"name": "r²SCAN+rVV10", "program": "dft", "known_error": "Layers with moments or a Hubbard U are all but untested against measurement, and in our tests of r²SCAN+rVV10 on others its exfoliation energies lay within the wide scatter of measurements for three crystals and 35% under the one measurement for a fourth, and of gapless layers only graphene has been compared, whose work function it put 0.3 eV too low."}, "notes": ["The layer's values leave out spin–orbit coupling.", "The free layer keeps the order of spins that it has within the crystal, and no other was tried.", "r²SCAN can give a metal moments that the real one lacks, so the layer's may be false, and so may the bands that it has with them.", "The layer was relaxed with about 14 Å of vacuum between its images, keeping its symmetry, and wasn't tested for distortions or unstable vibrations. Its cell is converged to about 0.3% by its stress, with any steps made between relaxations in fixed cells.", "The space group and the ground state are the bulk crystal's, as are the sizes of the errors in the later notes, though their warnings about the method hold for the layer too.", "The remaining notes are on the crystal's structure and ground state.", "r²SCAN puts the magnetic metals Cr, Fe and Co too low in energy beside many of their compounds, so one that has been made can seem unstable, most of all where that element is among its competing phases.", "r²SCAN+rVV10 can give a metal moments that are too large, or that the real one lacks, and can choose the wrong order."], "caution": "Some of these results are doubtful; see the notes after them.", "values": {"exfoliation_energy_meV_per_Å2": 40.9, "exfoliation_energy_meV_per_atom": 115, "layer_band_gap_eV": 0.0, "layer_states_at_fermi_level_per_eV_per_atom": 1.06, "layer_work_function_eV": 2.61, "layer_magnetic_order": "antiferromagnetic", "layer_thickness_between_outermost_nuclei_Å": 5.44, "layer_strain_when_freed_percent": {"least": 0.2, "greatest": 0.8}, "layer_spacing_in_the_crystal_Å": 9.85, "shortest_contact_between_layers_Å": 5.1}, "structure": {"free_layer": {"layer_group_in_its_standard_setting": "cmme", "cell": {"a": 5.8, "b": 5.889, "gamma": 90.0}, "columns": ["element", "x", "y", "height_Å", "moment_within_its_sphere_μB"], "atoms": [["Ba", 0.0, 0.25, -2.719, 0.0], ["Ba", 0.5, 0.75, -2.719, 0.0], ["Ba", 0.0, 0.75, 2.719, 0.0], ["Ba", 0.5, 0.25, 2.719, 0.0], ["Co", 0.25, 0.0, 0.0, -1.5], ["Co", 0.25, 0.5, 0.0, 1.5], ["Co", 0.75, 0.0, 0.0, -1.5], ["Co", 0.75, 0.5, 0.0, 1.5], ["Ge", 0.0, 0.75, -1.197, 0.0], ["Ge", 0.5, 0.25, -1.197, 0.0], ["Ge", 0.0, 0.25, 1.197, 0.0], ["Ge", 0.5, 0.75, 1.197, 0.0]], "relaxed_in": "r²SCAN+rVV10"}, "bulk_crystal": {"cell": {"a": 5.756, "b": 5.877, "c": 9.847}, "sites": [["Ba", "4g", 0, 0.25, 0.2863], ["Co", "4a", 0.25, 0, 0], ["Ge", "4g", 0, 0.25, 0.8804]], "relaxed_in": "r²SCAN+rVV10", "starting_structure": "a calculated one from the Alexandria database"}}, "ground_state": {"method": "r²SCAN+rVV10", "program": "dft", "energy_above_hull_meV_per_atom": 138, "magnetic_order": "antiferromagnetic"}, "notes_on_the_results": {"notes": ["Those differ slightly, which adds to the error of any difference between the runs, and can by itself fail a check.", "The cell given is the layer's magnetic one, with 2 times the area of its chemical cell.", "The shortest contact between the crystal's layers is Ba–Ba, which may be partly a chemical bond, unlike those in the van der Waals crystals of our tests.", "The remaining notes are on the crystal's structure and ground state.", "The crystal's relaxation began in space group Cmcm with 6 atoms in the primitive cell, and didn't keep that symmetry."]}, "run_times": {"this_property": ["r²SCAN+rVV10 single point, 3 runs (12 atoms, 700 k-points, spin-polarised): 1.8 to 2.0 min each on 16 vCPUs (AMD EPYC), summing to 5.8 min.", "r²SCAN+rVV10 single point, 2 runs (12 atoms, 100 k-points, spin-polarised, cell with vacuum): 2.2 to 2.7 min each on 16 vCPUs (AMD EPYC).", "r²SCAN+rVV10 relaxation in a fixed cell, 4 runs (12 atoms, 100 k-points, spin-polarised, cell with vacuum): from 3.7 min (3 steps) to 8.2 min (4 steps) on 16 vCPUs, summing to 23 min.", "r²SCAN+rVV10 single point with band energies (12 atoms, 100 k-points, bands at 96 k-points, spin-polarised, cell with vacuum): 2.5 min on 16 vCPUs (AMD EPYC).", "Together these used 9.8 vCPU-hours."]}}